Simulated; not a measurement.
{"formula": "CaMnF4", "space_group": "I4/mcm", "property": "relaxed structure and formation energy", "method": {"name": "r²SCAN+U (U = 1.7 eV on Mn)", "program": "dft", "known_error": "On oxides and halides with a U in our tests, it missed measured formation enthalpies by 0.03 eV per atom and volumes by 1% on average. Its competing phases and elements may have used one too. Put on one zero, their energies agreed within 0.13 meV per atom in nine of ten, but about one magnetic run in fifty ended in another state."}, "notes": ["A learned potential took the relaxation's first steps, and DFT finished it. No distortion of lower symmetry was looked for, except any that an order of spins or orbitals brings, so the crystal may be unstable against one.", "The hull is built from a list of measured and predicted phases of these elements, in the same method. Most of those were relaxed by a learned potential and then loosely by DFT, which in a few left the potential's cell as it was.", "The energies of the metals with a U, and of O₂, F₂ and Cl₂, each have a shift that is fitted to measured formation enthalpies.", "In our tests on fluorides of Cr and Co, the method favoured the metal's higher valence by about 0.2 eV per metal atom, which bears on the energy above the hull.", "The formation energy is relative to fcc Ca, Mn's fitted energy and F₂'s fitted energy.", "The relaxed crystal is itself among the listed phases, one from the Materials Project.", "In our tests on five chlorides and bromides, the gap in r²SCAN with a U was up to 1.5 eV too narrow. We have tested no fluoride, whose gap may be several eV too narrow.", "r²SCAN+U can choose the wrong magnetic order, or give one to a crystal that really has none."], "structure": {"cell": {"a": 5.343, "c": 10.664}, "sites": [["Ca", "4a", 0, 0, 0.25], ["Mn", "4d", 0, 0.5, 0], ["F", "16l", 0.2206, 0.7206, 0.1231]], "relaxed_in": "r²SCAN+U (U = 1.7 eV on Mn)", "before_relaxation": {"source": "a calculated one from the Materials Project", "space_group": "I4/mcm", "cell": {"a": 5.449, "c": 10.85}, "sites": [["Ca", "4a", 0, 0, 0.25], ["Mn", "4d", 0, 0.5, 0], ["F", "16l", 0.2129, 0.7129, 0.1243]]}}, "values": {"formation_energy_eV_per_atom": -3.582, "energy_above_hull_meV_per_atom": 24, "band_gap_eV": 4.5, "gap_is_direct": false, "least_direct_gap_eV": 4.61, "density_g_per_cm3": 3.73, "volume_Å3_per_atom": 12.69, "magnetic_order": "antiferromagnetic", "kind_of_order_is_decided_in_this_method": true, "net_moment_μB_per_formula_unit": 0.0, "dimensions_of_bonding": 3, "is_polar": false, "nearest_neighbours_Å": {"Mn–F": 2.12, "Ca–F": 2.33}, "neighbours": {"Ca": "8 F at 2.33 Å [CaF₈ cube]", "Mn": "8 F (4 at 2.12 and 4 at 2.49 Å) [MnF₈ cube]", "F": "2 Mn at 2.12 and 2.49 Å and 2 Ca at 2.33 Å"}, "shortest_distances_of_other_pairs_Å": {"Ca–Mn": 3.77, "Ca–Ca": 3.78, "Mn–Mn": 3.78}, "lowest_mixture_of_other_formulas": [{"formula": "CaF2", "space_group": "Fm-3m", "share_of_atoms": 0.5, "formation_energy_eV_per_atom": -4.259, "structure_is_from": "the Materials Project"}, {"formula": "MnF2", "space_group": "P4_2/mnm", "share_of_atoms": 0.5, "formation_energy_eV_per_atom": -2.953, "structure_is_from": "the Materials Project"}], "energy_above_that_mixture_meV_per_atom": 24}, "notes_on_the_results": {"notes": ["Through its 8 F, Ca shares edges with 4 Ca and 8 Mn. Through its 8 F, Mn shares edges with 8 Ca and 4 Mn.", "Another structure of this formula, one from Alexandria in space group C2/c, lies 12 meV per atom below the crystal. That structure has a formation energy of −3.594 eV per atom and 13.1 Å³ per atom, and is listed with 12 atoms in its primitive cell. On its own mesh of k-points, that structure's gap is 4.1 eV in r²SCAN+U (a full calculation may find another magnetic order, and a gap that differs by about 1 eV).", "Occupations of the d shells' natural orbitals, out of 1 for each spin, with U = 1.7 eV on Mn: Mn, majority 1.00 × 3, 0.99 × 2 and minority 0.07, 0.05, 0.03, 0.02 × 2.", "The band gap is indirect, from the zone-boundary point k = (0.5, 0.5, 0) to Γ. The least direct gap lies at Γ. Here k is in the reciprocal axes of the conventional cell."]}, "run_times": {"relaxation_and_ground_state": ["r²SCAN+U single point, 11 runs (spin-polarised): from 4 s (12 atoms, 75 k-points) to 21 s (24 atoms, 32 k-points, light settings) on 4 vCPUs, summing to 97 s.", "r²SCAN+U single point (24 atoms, 32 k-points, spin-polarised, light settings): 5 s on 16 vCPUs (AMD EPYC).", "r²SCAN+U relaxation (12 atoms, 75 k-points, spin-polarised, 6 steps): 10 s on 4 vCPUs (Intel Xeon 6975P-C).", "r²SCAN+U single point with band energies, 2 runs (12 atoms, 245 k-points, spin-polarised): 19 s (bands at 33 k-points) and 37 s (bands at 103 k-points) on 4 vCPUs (Intel Xeon).", "Together these used 12 vCPU-minutes."]}}